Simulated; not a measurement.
{"formula": "Ca2Ir2Sn3", "space_group": "C2/m", "property": "Mössbauer parameters", "of": {"nucleus": "193Ir"}, "method": {"name": "r²SCAN", "program": "dft", "known_error": "These runs use's own PAW data, which differ from the ground state's."}, "notes": ["Spin–orbit coupling is left out, which can move the gradients at and beside Ir and Sn. In our tests it moved some heavy elements' by next to nothing, and Bi's in Bi₂Se₃ by over half."], "values": {"sites": {"Ir": {"isomer_shift_mm_per_s": -0.26, "quadrupole_splitting_mm_per_s": 1.14, "Vzz_1e21_V_per_m2": 7.36, "asymmetry": 0.1, "Vzz_axis": "at 87° to its shortest bond (to Sn)"}}}, "structure": {"cell": {"a": 10.737, "b": 4.322, "c": 7.488, "beta": 115.5}, "sites": [["Ca", "4i", 0.3487, 0, 0.2105], ["Ir", "4i", 0.3714, 0, 0.7874], ["Sn", "2a", 0, 0, 0], ["Sn", "4i", 0.1323, 0, 0.4531]], "relaxed_in": "r²SCAN", "starting_structure": "a calculated one from the Alexandria database"}, "ground_state": {"method": "r²SCAN", "program": "dft", "energy_above_hull_meV_per_atom": 58, "magnetic_order": "none"}, "notes_on_the_results": {"notes": ["The parameters are for atoms at rest. Velocities are for the γ ray of 73 keV. The splitting has the sign of eQVzz, for the ground level's tabulated quadrupole moment Q of +751 mb (Stone, IAEA, INDC(NDS)-0833, 2021).", "By Löwdin's projections in the DFT code, Ir's d orbitals hold 8.26 electrons, and dxy + dx²−y² − (dxz + dyz)/2 − dz² is −0.15, with z along the axis of Vzz. These counts move charge from anions to cations, so they compare only between sites with like neighbours, and to about 0.03 electron. A positive imbalance makes Vzz more positive, but uneven p orbitals, which aren't counted, often outweigh it.", "The isomer shift is against Ir metal, from the density at the nucleus by a straight line that is fitted to the measured shifts of 7 sites. So few sites make the known error itself unsure, and five of them are complex ions, which we calculated in salts of our own choice."]}, "run_times": {"this_property": ["r²SCAN single point with electric field gradients (7 atoms, 2,673 k-points): 34 s on 16 vCPUs (Intel Xeon).", "r²SCAN single point with electric field gradients on a coarser k-mesh as a check (7 atoms, 1,344 k-points): 3.5 min on 4 vCPUs (Intel Xeon).", "r²SCAN single point (7 atoms, 525 k-points): 37 s on 4 vCPUs (Intel Xeon).", "Together these used 25 vCPU-minutes."]}}